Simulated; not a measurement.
{"fragment": "SiH2Cl", "formula": "SiH2Cl", "covered_by": "PF3*, 2 in the cell, or 1.7 a nm²", "face": "NiSi₂(111)", "about": "Part of a network of reactions for the thermal atomic layer deposition of NiSi2 on itself. The slab was cut from the crystal at rev-vdW-DF2's lattice (a = 5.437 Å), and is 10.9 Å thick, with its lowest 50% of atoms held and Si outermost. In rev-vdW-DF2 it had the lowest surface energy of 18 endings of 9 low-index faces that aren't polar, each in its smallest cell, at chemical potentials midway between those of the film's equilibria with its two neighbouring solids. In rev-vdW-DF2's tests of this slab with Cl, CO and an adatom, a finer k-mesh than the energies' moved an energy of adsorption by up to 0.02 eV (2.5%), a wider cell (where the site was the same) by 0.009 eV (1.1%), and more held layers by 0.01 eV (1.2%), where the percentages are of those energies' mean size.", "method": "Plane-wave PAW DFT in our DFT code. rev-vdW-DF2 made the structures and vibrations, from starts that learned potentials proposed, and r²SCAN+rVV10, optB88-vdW and RPBE are single points on those structures. optB88-vdW is close kin to rev-vdW-DF2, so their agreement shows little. RPBE has no dispersion, so it binds large fragments too weakly, to the slab and to each other. A star marks what is adsorbed. Energies are electronic, with no zero-point energy unless they say so. PET-MAD ran with D3 dispersion. The slab is Ni36Si72, with its lowest 54 atoms held, in a cell of 1.15 nm² by 27.5 Å, with a dipole correction. Its k-mesh is 2×2 shifted for structures and 3×3 shifted for energies, which are extrapolated from a Gaussian smearing of 0.2 eV. Each energy had a search for lower electronic states. rev-vdW-DF2's also tested for a magnet, and the other methods have spin only where it found one. In a bond or a structure the slab's atoms are marked (s) and the layer's (l), and z is from the slab's highest atom under the layer alone. Atoms count as bonded within 1.22 times the sum of their covalent radii plus 0.1 Å, and hollows of different stacking aren't told apart. Wavenumbers are with the slab held still, so by the reduced mass the stretch of a bond to one of its atoms is too low, by up to about half where that atom is much the lighter. The layer is held still too, so the stretch of a heavy atom's bond to one of its light atoms can be several times too low. The layer's copies are spectators, and whatever the equation names is added to them. Every structure has that same count, which stay whole on the slab but are arranged anew, and its energy is taken against the layer alone, as its own search arranged it, which needn't be the lowest way. What is added can squeeze the spectators into the rest of a small cell, which can cost more than on a wide face at this coverage. Only a metal atom that is added, bare or in a complex, may bond to spectators, and not if one of its ligands is their like. Any other bond to one counts as another species, and so as another step. Whether such a layer would form, or last at a process's temperature, isn't tested here.", "the_layer_alone_in_rev-vdW-DF2": {"copies_by_their_bonds": {"P to 1 Si": 2}}, "known_errors": ["Against 9 binding energies of H, O and small molecules on Ru, Rh and Ir, derived from measurements, the mean absolute error was 0.33 eV (29% of the mean size) in rev-vdW-DF2, 0.49 (43%) in r²SCAN+rVV10, 0.33 (29%) in optB88-vdW and 0.29 (25%) in RPBE. In rev-vdW-DF2, all of them were too strong. RPBE's error is mostly that of NH₃ and two alkanes, which it binds too weakly or not at all. In rev-vdW-DF2, 7 differences between them of over 0.2 eV (0.61 on average) were 25% off, and 100% had the right sign. So rev-vdW-DF2 missed our pass mark (0.2 eV and 25%, with differences under 50% off and 85% right in sign). Trends between faces are barely tested. No measured case had a halogen, a precursor or a large ligand, or was on Mo or a compound.", "That check is of clean faces. Among spectators only two values were checked, water's binding among O on Ru and CO's barrier to burning among O on Rh (with 0.44 of a layer, against the measured 0.5), and the mean absolute error was 0.18 eV (20% of the mean size) in rev-vdW-DF2, 0.33 (37%) in r²SCAN+rVV10, 0.18 (21%) in optB88-vdW and 0.27 (30%) in RPBE. These are too few for a pass.", "A lower arrangement may exist. A fragment that is no step's reactant has seldom had such a start.", "Of 161 random states and tops on covered faces, a search twice as long from another seed found one lower by over 0.1 eV for 29 (18%), by 1.12 eV at most, and only a higher one for 25. It found one for 1 of the 2 that had none.", "In 14 random cases with no spin in the narrower cells, VASP's r²SCAN+rVV10 gave the saddles' heights over their two ends within 0.008 eV of this program's on average (1.0% of their mean size), and 0.04 eV at worst."], "search": "The learned potential PET-MAD relaxed 65 starts, and then 32 changes to the lowest. Some were set aside, as it broke up (2 starts). Another learned potential relaxed the lowest again. DFT relaxed 4 of the proposed structures.", "reaction": "SiH4(g) + HCl(g) → SiH2Cl* + 1.5 H2(g)", "its_energy_eV": {"covered": {"rev-vdW-DF2": -1.63, "r²SCAN+rVV10": -1.72, "optB88-vdW": -1.73, "RPBE": -1.07, "range": "0.66 eV, 43% of their mean size (0.10 eV without RPBE)", "signs": "agree"}, "clean": {"rev-vdW-DF2": -1.52, "r²SCAN+rVV10": -1.64, "optB88-vdW": -1.58, "RPBE": -0.96}}, "rise_from_the_clean_face_eV": {"rev-vdW-DF2": -0.11, "r²SCAN+rVV10": -0.08, "optB88-vdW": -0.14, "RPBE": -0.11, "range": "0.06 eV, 55% of their mean size (0.06 eV without RPBE)", "signs": "agree"}, "in_rev-vdW-DF2": {"bonded": "Si to 1 Si", "bonded_on_the_clean_face": "Si to 1 Si", "bonds_to_the_slab_Å": {"Si1–Si(s)": [2.33]}, "own_bonds_Å": {"Si1–H2": 1.5, "Si1–H3": 1.5, "Si1–Cl4": 2.09}, "bader_charge_e": -0.07, "bader_charges_e": {"Si1": 1.96, "H2": -0.64, "H3": -0.64, "Cl4": -0.76}, "work_function_eV": {"the_layer_alone": 4.33, "with_it": 4.54}, "wavenumbers_cm-1": "24 29 72 106 290 432 487 646 744 877 2116 2137", "to_the_nearest_spectators_Å": ["Cl4–F(l) 4.28", "Cl4–F(l) 4.63"], "structure_Å": "Si1 0.00 0.00 2.27; H2 0.00 1.42 2.76; H3 -1.22 -0.71 2.76; Cl4 1.66 -0.95 3.12; Si(s) 0.13 -0.08 -0.06; F(l) 5.81 -1.96 2.94; F(l) 4.68 2.56 3.02"}, "doubts": ["Some of these results are doubtful; see the notes after them."], "notes_on_the_results": {"doubts": ["In rev-vdW-DF2 2 of 4 starts of SiH2Cl* didn't stay as they were. The lowest of those bonded to a spectator, or changed or pushed off one, 0.40 eV below the given state, which may be short-lived."]}, "run_times": ["a search for a fragment's layers with the learned potential PET-MAD (144 atoms): 3,262 s on 16 vCPUs (AMD EPYC).", "anneals by molecular dynamics, and relaxations with a learned potential, and not DFT (116 atoms): 118 s on one shared H100.", "relaxations with a learned potential, and not DFT, 2 runs (116 to 120 atoms): 2 s each on one shared H100.", "rev-vdW-DF2 relaxation of a slab in our DFT code, 8 runs (116 to 120 atoms): 98 to 399 s each on 16 vCPUs (AMD EPYC).", "rev-vdW-DF2 single point on a slab in our DFT code, with a search for lower electronic states, 3 runs (116 to 120 atoms): 38 to 975 s each on 16 vCPUs (AMD EPYC, Intel Xeon).", "a search for a fragment's poses with the learned potential PET-MAD (112 atoms): 252 s on 16 vCPUs (AMD EPYC).", "a search for a fragment's poses among spectators with the learned potential PET-MAD (120 atoms): 613 s on 16 vCPUs (Intel Xeon).", "r²SCAN+rVV10 single point on a slab in our DFT code, with a search for lower electronic states, 2 runs (116 to 120 atoms): 237 to 324 s each on 16 vCPUs (AMD EPYC, Intel Xeon).", "optB88-vdW single point on a slab in our DFT code, with a search for lower electronic states, 2 runs (116 to 120 atoms): 80 to 235 s each on 16 vCPUs (AMD EPYC, Intel Xeon).", "RPBE single point on a slab in our DFT code, with a search for lower electronic states, 2 runs (116 to 120 atoms): 43 to 62 s each on 16 vCPUs (AMD EPYC).", "rev-vdW-DF2 force constants of an adsorbate by finite differences in our DFT code (120 atoms): 1,285 s on 16 vCPUs (Intel Xeon)."]}